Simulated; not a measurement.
{"film": "amorphous InGaZnO₄", "defect": "one added H", "method": "Plane-wave PAW DFT in VASP 6.6.1, with the potentials In_d, Ga_d_GW, Zn, O and H, at 450 eV, in a periodic amorphous cell of about 72 metal atoms, made self-consistent at the one k-point (¼, ¼, ¼). Each run begins with a rough one in PBEsol, which in a charged cell gives a BRMIX warning, as it starts from neutral atoms. Every run is a single point at a structure that r²SCAN relaxed in our DFT code, in a cell that a learned potential had quenched. A defect's structure is a minimum from a search about one site. It needn't be the lowest there, nor its charge the stable one. The cell has one defect for about 100 O, and a uniform background cancels any charge. Its O are matched to the perfect film's by the least movement, which also names any vacant site, and a distance from the defect is from the nearest of that site and its H. r²SCAN and LAK are meta-GGAs, and HSE06 is a screened hybrid. A shift is a core electron's binding energy, as XPS sees it, less its element's mean in the perfect cell. An initial-state shift has no hole, and is that of the depth of r²SCAN's 1s level, for the metals too. A shift with the hole comes from the cost in total energy of taking an electron from one atom's O 1s, In 3d, Ga 2p or Zn 2p shell and out of the cell, while the valence electrons relax, without spin, and the atoms and the other core electrons are held. That cost less the 1s level's depth is set against its mean over eight O, or two atoms of that metal, drawn at random from the perfect cell, and the difference is added to the initial-state shift. A defect's cell is aligned with the perfect one on the levels of the half of the atoms that lie furthest from the defect. The atoms described are any hydroxyl's O, the nearest metal to any H on metal and, where electrons are trapped, the nearby metal or pair of metals whose spheres gain most s electrons in r²SCAN. Beside an H, those must also match the metals that hold the electrons in our DFT code. If that leaves no O or no metal, the most changed one is added, which is that within 4 Å whose 1s level the defect moves most, up or down. In, Ga and Zn count as bonded to O within 2.65, 2.35 and 2.5 Å, and to H within 2.45, 2.2 and 2.25, and H to O within 1.3.", "film's_making": "The film is modelled by 8 cubic, periodic and stoichiometric cells of 168 atoms, with no surface and no hydrogen of their own. A learned potential cooled each from a melt, at 10 K/ps from 1,900 to 700 K, at no pressure. r²SCAN relaxed the cells to zero pressure, though a cube keeps a shear stress of about 1 GPa, and aged them: it put a vacancy (neutral, and +2) or a proton at each O, or a hydride beside each metal atom, relaxed, undid that and relaxed again, and kept any form that was over 0.04 eV lower with no O–O or metal–metal bond. A wider search can still find lower ones. A sputtered or ALD film isn't made so, and its structure may differ.", "known_errors": "An initial-state shift can have the wrong sign beside a defect: in our first 450 or so defects, r²SCAN's hole added 0.4 to 1.0 eV at a hydroxyl, and took 0.3 to 1.0 eV from a metal with trapped electrons, 0.2 ± 0.1 from a hydride's metal and 0.1 ± 0.2 from an O beside a vacancy. Beside a charged defect that was alone, with no free carriers, the shifts would be roughly 0.2 eV higher for each positive charge and lower for each negative one, which can be 100% of them, and that isn't added. The few drawn atoms leave the zero of the shifts with a hole unsure by about 0.04 eV, or 8% of a shift of 0.5 eV. In five defects' cells, a cutoff of 600 eV or four k-points moved r²SCAN's shifts by at most 0.01 eV, or 2% of their mean size. Between gases, such shifts were within about 5% of those of PySCF with all electrons, though each metal had only two or three gases. No larger cell was tried, and no second code has repeated a film.", "lab_check": "Against hydroxyls' measured O 1s shifts in eight crystalline hydroxides and oxyhydroxides, r²SCAN's were 14% (0.16 eV) off on average, mostly too small, which passes our bar of 25%. LAK's and HSE06's were 12% off. In amorphous InGaZnO₄, ZnGa₂O₄ and ZnAl₂O₄, seven separations of O 1s from a metal's line, less the same in that metal's own oxide, were 92% (0.23 eV) off in r²SCAN, which misses that bar, though the sources themselves scatter by 0.1 to 0.3 eV. The shifts of metal–metal bonds in GaSe and InSe had the right sign and were 33% too small, but are too few for a test. No shift at a vacancy or a hydride was checked.", "series": "XPS shifts: added H atoms in amorphous InGaZnO₄", "cell": {"name": "cell 4, site 73", "atoms_with_no_defect": "In24 Ga24 Zn24 O96", "side_Å": 12.96, "film's_density_g/cm³": 5.84}, "charge": "+1", "hydrogen_is": "a hydroxyl", "atoms_within_4_Å_of_the_defect_or_described_below,_by_their_numbers_in_this_cell,_xyz_in_Å": "H 168: 0.00 0.00 0.00; O 73: 0.63 0.01 0.75; O 150: -0.92 -0.76 -1.92; Ga 42: 0.57 1.70 1.77; O 93: -1.93 -1.40 1.08; In 5: 2.67 0.38 -0.02; O 153: 0.41 1.91 -1.92; In 4: -0.17 -2.24 1.62; O 144: -1.36 2.01 1.42; O 75: 2.14 -0.63 -1.88; Ga 40: -0.90 0.86 -2.82; In 13: 0.71 -2.03 -2.22; In 3: -0.91 2.96 -0.55; In 22: -2.71 -1.31 -0.92; O 80: 0.49 -3.10 -0.43; In 19: -2.74 0.40 1.81; O 152: -3.29 0.57 -0.25; O 77: 0.84 3.16 0.70; O 164: 2.67 1.27 1.96; O 161: -2.15 2.25 -2.29; O 79: 1.89 -2.74 1.99; O 123: 0.52 1.42 3.57; In 10: 2.22 1.16 -2.97", "atoms": [{"line": "O 1s of atom 73", "is": "a hydroxyl's O", "neighbours_(and_how_many_O_each_metal_has)": "Ga at 1.98 Å (5 O), In at 2.21 Å (5 O), In at 2.54 Å (6 O); H at 0.975 Å", "from_the_defect_Å": 0.98, "in_the_perfect_film": "Ga at 1.85 Å (4 O), In at 2.10 Å (5 O), In at 2.14 Å (5 O)", "moved_from_there_Å": 0.14, "initial-state_shift_in_r²SCAN_eV": 1.33, "of_which_the_change_from_the_perfect_film_eV": 1.6, "shift_with_the_hole_eV": {"r²SCAN": 1.95, "LAK": 2.13, "HSE06": 1.98}}, {"line": "Ga 2p of atom 42", "is": "the most changed metal within 4 Å", "neighbours": "O at 1.82, 1.83, 1.98, 1.98 and 2.15 Å; nearest metal In at 3.03 Å", "from_the_defect_Å": 2.52, "in_the_perfect_film": "O at 1.83, 1.84, 1.85 and 1.93 Å; nearest metal In at 2.98 Å", "moved_from_there_Å": 0.18, "initial-state_shift_in_r²SCAN_eV": 0.19, "of_which_the_change_from_the_perfect_film_eV": 0.36, "shift_with_the_hole_eV": {"r²SCAN": 0.23, "LAK": 0.26, "HSE06": 0.24}}], "other_atoms_within_4_Å": {"columns": "the atom (and its neighbours), its distance from the defect in Å, its initial-state shift in r²SCAN, and the change in that from the perfect film, in eV", "rows": ["O 150 (In2Ga) 2.26 0.12 0.14", "O 93 (In3) 2.62 -0.37 0.16", "In 5 (5 O) 2.69 0.07 0.31", "O 153 (In2GaZn) 2.74 -0.31 0.02", "In 4 (6 O, was 5 O) 2.77 0.22 0.31", "O 144 (In2GaZn) 2.81 0.01 0.00", "O 75 (In3) 2.92 -0.27 0.11", "Ga 40 (5 O) 3.08 0.02 -0.01", "In 13 (4 O) 3.09 0.73 0.13", "In 3 (6 O) 3.15 0.22 -0.01", "In 22 (5 O) 3.15 -0.12 0.08", "O 80 (In2Zn2) 3.17 0.48 0.08", "In 19 (5 O) 3.31 -0.13 0.10", "O 152 (In3) 3.34 -0.81 0.07", "O 77 (In2Ga) 3.34 -0.15 0.01", "O 164 (In2Ga2, was In2Ga) 3.55 -0.24 0.42", "O 161 (In3Ga) 3.86 0.08 0.01", "O 79 (InGa2Zn) 3.88 0.02 0.09", "O 123 (InGa2) 3.88 0.29 0.05", "In 10 (6 O) 3.88 -0.14 -0.01"]}, "initial-state_shifts_in_r²SCAN_of_the_cell's_95_O_other_than_a_hydroxyl's": {"mean_change_from_the_perfect_film_of_the_12_within_4_Å_eV": 0.1, "greatest_eV": {"here": 1.18, "at_the_same_sites_in_the_perfect_film": 1.13}, "number_over_+0.8_eV": {"here": 1, "at_the_same_sites_in_the_perfect_film": 1}}, "rough_addition_to_the_shifts_beside_the_defect_if_it_were_alone,_with_no_background_or_free_carriers,_as_a_point_charge_in_the_film's_calculated_static_permittivity_eV": 0.2, "mean_seconds_for_one_hole_on_16_vCPUs,_with_the_last_two_starting_from_r²SCAN's_orbitals": {"the start in PBEsol": 342, "r²SCAN": 522, "LAK": 651, "HSE06": 2929}, "run_times": ["r²SCAN ground state, with core levels and field gradients, in VASP, 2 runs (168 to 169 atoms): 1,402 to 1,881 s each on 16 vCPUs (AMD EPYC, Intel Xeon).", "single points with a core hole in r²SCAN, then LAK, then HSE06, in VASP, 2 runs (169 atoms): 4,400 to 4,490 s each on 16 vCPUs (AMD EPYC).", "LAK ground state, with core levels and field gradients, in VASP (169 atoms): 938 s on 16 vCPUs (AMD EPYC).", "HSE06 ground state, with core levels and field gradients, in VASP (169 atoms): 2,806 s on 16 vCPUs (Intel Xeon)."]}